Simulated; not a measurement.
{"formula": "CaP2S6", "space_group": "C2/c", "property": "large polarons", "method": {"name": "r²SCAN, by Fröhlich's model and Feynman's solution of it, from the band masses, the Born charges and the vibrations at Γ", "program": "dft", "known_error": "In our tests on six simple semiconductors and halides, the electrons' coupling lay within 20% of the value that follows from measurements in five (listed by Devreese, arXiv:cond-mat/0004497) and was half of it in CuCl (whose measured phonon we took from memory), and holes, edges of d or f bands and compounds of Pb, Bi or Po weren't tested."}, "notes": ["Masses are in electron masses, at the polar phonons' energy from each band edge, and α is the Fröhlich coupling. The model leaves out short-range forces, which can trap a carrier whatever its α.", "Here k is in the reciprocal vectors of the cell that is given.", "The remaining notes are on the crystal's structure and ground state.", "The gap in r²SCAN is typically 20 to 30% too narrow, by our tests."], "caution": "Some of these results are doubtful; see the notes after them.", "values": {"electron_frohlich_coupling": null, "electron_polaron_binding_meV": null, "electron_polaron_mass_m_e": null, "hole_frohlich_coupling": 2.92, "hole_polaron_binding_meV": 93, "hole_polaron_mass_m_e": 3.7, "mean_longitudinal_polar_phonon_meV": 30}, "structure": {"cell": {"a": 12.207, "b": 12.173, "c": 5.93, "beta": 103.18}, "sites": [["Ca", "4e", 0, 0.1313, 0.25], ["P", "8f", 0.21, 0.4216, 0.2524], ["S", "8f", 0.1209, 0.0803, 0.6998], ["S", "8f", 0.134, 0.2908, 0.0971], ["S", "8f", 0.1469, 0.434, 0.5568]], "relaxed_in": "r²SCAN", "starting_structure": "a calculated one from the Alexandria database"}, "ground_state": {"method": "r²SCAN", "program": "dft", "energy_above_hull_meV_per_atom": 90, "magnetic_order": "none"}, "notes_on_the_results": {"notes": ["ε∞ is 5.03 and ε₀ is 9.50, and 1/ε∞ − 1/ε₀, as a mean over directions, is 0.0937. The longitudinal polar modes that screen most lie between 9 and 80 meV. One mean stands for them only roughly.", "Electrons, at the zone-boundary point k = (0, 1, 0): the conductivity mass is 1.0, and α uses ⟨√m⟩² = 1.2. Summed over the polar modes, α is 2.27, and with a mean phonon of 30 meV the length √(ħ/2mω) is 10.4 Å. The polaron is bound by 71.0 meV, and its mass is 1.8. With the band's anisotropy, the coupling is taken to add to the polaron's mass as α = 2.69 would in a round band. By direction and band, the masses run from about 0.61 to 3.8 or more, so one mass stands for them only roughly. None of these numbers for the electrons counts as a value, since in r²SCAN another valley at a point near k = (0.2, 0, −0.35), or a flat stretch of the band, lies within 0.05 eV of their edge, and the model leaves that out.", "Holes, at the zone-boundary point k = (0, 1, 0): the conductivity mass is 1.7, and α uses ⟨√m⟩² = 2.0. Summed over the polar modes, α is 2.92, and with a mean phonon of 31 meV the length √(ħ/2mω) is 8.0 Å. The polaron is bound by 92.9 meV, and its mass is 3.7. With the band's anisotropy, the coupling is taken to add to the polaron's mass as α = 3.57 would in a round band. By direction and band, the masses run from about 0.83 to 3.6 or more, so one mass stands for them only roughly."]}, "run_times": {"this_property": ["r²SCAN DFPT Γ-point phonons, permittivity and Born charges with their ground state (18 atoms, 40 k-points, further k-points of its own for the field's response): 52 s on 16 vCPUs (Intel Xeon).", "r²SCAN single point with band energies (18 atoms, 24 k-points, bands at 105 k-points): 18 s on 16 vCPUs (Intel Xeon).", "r²SCAN single point with band energies, 4 runs (18 atoms, 24 k-points): from 14 s (bands at 6 k-points) to 20 s (bands at 15 k-points) on 4 vCPUs (Intel Xeon), summing to 65 s.", "Together these used 23 vCPU-minutes."]}}